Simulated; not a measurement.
{"formula": "CuRuO4", "space_group": "I4_1/a", "property": "orbital make-up of the electronic states", "method": {"name": "r²SCAN+U+rVV10 (U = 3 eV on Cu), with Löwdin's projections of the states", "program": "our DFT code", "known_error": "In our tests on eleven compounds of Cr to Ni, VASP's U, which acts on other orbitals than our DFT code's, gave the d states 1 to 9 points more of the valence edge, in one made the lowest empty state another band's, and moved the d states' centre up by up to 0.4 eV and the anion's p down by up to 0.6 in the five where those were compared, while another choice of orbitals often changes a share by 10 to 60% of itself."}, "notes": ["Our DFT code projects the states on free atoms' orbitals, made orthogonal by Löwdin's method, and our own script averages over energy, so counts and shares are approximate.", "A shell's centre is the mean energy of the middle 80% of its filled states, over all its element's atoms, and its marks are the means around their 10% and 90% points. Its count includes its share of the bonds, so a formally empty shell has one too.", "What a shell has below the lowest energy that is counted, as in the 2s bands of N, O and F, is left out, so its count can be short.", "Energies are from the Fermi level, and states are counted down to −12 eV. A shell may have gaps between its marks, so its centre is a mean and needn't be a level. Weight in a distant band can pull a mark far out, and the centre too.", "The U lowers the filled states of the shell that it acts on and raises the empty ones, so these figures depend on its size.", "Densities of states are of both spins, and are converged to about 5%, except beside narrow peaks and in dips. Those at the Fermi level are averaged over about 0.1 eV, so beside a steep edge they take in its tail.", "The rest of the states lies in shells that aren't named, such as most elements' outer s, or in no orbital, as between the atoms. Most metals' empty p shells aren't projected on, so their neighbours' counts and shares take in part of that weight."], "caution": "The crystal's structure or ground state is in some doubt; see the notes after the results.", "values": {"filled_shells": {"Cu 3d": {"electrons_per_atom": 9.5, "centre_eV": -2.41, "lower_mark_eV": -4.9, "upper_mark_eV": -1.3}, "Ru 4d": {"electrons_per_atom": 5.4, "centre_eV": -6.35, "lower_mark_eV": -7.9, "upper_mark_eV": -1.5}, "O 2p": {"electrons_per_atom": 4.7, "centre_eV": -4.8, "lower_mark_eV": -7.6, "upper_mark_eV": -1.9}}, "states_at_the_fermi_level_per_eV_per_atom": 0.33, "mean_states_per_eV_per_atom_in_ranges_from_the_fermi_level": {"−1.5 to 0 eV": 0.31, "−0.3 to 0 eV": 0.25, "0 to 0.3 eV": 0.57, "0 to 1.5 eV": 0.36}, "shares_at_the_fermi_level_percent": {"O 2p": 47, "Ru 4d": 38, "Cu 3d": 10, "the rest": 6}, "states_at_the_fermi_level_per_eV_per_atom_of_its_element": {"Cu 3d": 0.19, "Ru 4d": 0.77, "O 2p": 0.23}}, "structure": {"origin_choice": 2, "cell": {"a": 4.69, "c": 12.42}, "sites": [["Cu", "4a", 0, 0.25, 0.125], ["Ru", "4b", 0, 0.25, 0.625], ["O", "16f", 0.2067, -0.0003, 0.6946]], "relaxed_in": "r²SCAN+U+rVV10 (U = 3 eV on Cu)", "starting_structure": "a calculated one from the Alexandria database"}, "ground_state": {"method": "r²SCAN+U+rVV10", "program": "our DFT code", "energy_above_hull_meV_per_atom": 153, "magnetic_order": "none"}, "notes_on_the_results": {"notes": ["Within 1.5 eV of the Fermi level the density of states, per eV and atom and averaged over about 0.1 eV, is highest (1.09) at +0.45 eV. It stays above half of that from +0.18 to +0.58 eV. Unaveraged, it is under 0.002, as in a gap or a very light band, from about +0.82 to +1.27 eV.", "The remaining notes are on the crystal's structure and ground state.", "The crystal's relaxation moved far from the starting structure.", "Another structure of this formula, one from Alexandria in space group Pnc2, lies 102 meV per atom below the crystal.", "The crystal comes out as a metal with its U, which suits insulators: a U favours moments, and an order of charges or orbitals that would open a gap can be missed."]}, "run_times": {"this_property": ["Our DFT code, r²SCAN+U+rVV10 single point with density of states (12 atoms, 8×8×8 k-mesh, 15×15×15 k-mesh for the density of states): 30 s on 16 vCPUs (AMD EPYC)."]}}